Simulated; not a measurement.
{"formula": "CaCuCrTe3", "space_group": "P2_1/m", "property": "refractive index and optical absorption", "method": {"name": "r²SCAN+rVV10 by independent particles, moved to HSE06's gap, without excitons, local fields, phonons or spin–orbit coupling", "program": "dft", "known_error": "In our test on PbTe, whose gap spin–orbit coupling nearly closes, this method falsely made it a solar cell of 28% efficiency."}, "notes": ["Spin–orbit coupling, which is left out, may change the gap and this spectrum.", "HSE06 can open a false gap in a magnetic chalcogenide, pnictide or intermetallic compound of V, Cr, Fe, Co or Ni that is really a metal, or make a real gap far too wide: in one of our tests three times the measured one.", "The onsets share the error of HSE06's gap. In our tests on 44 magnetic insulators of 3d metals, HSE06 missed the measured gap, mostly an edge of absorption, by 0.7 eV on average, and was usually too wide.", "The remaining notes are on the crystal's structure and ground state.", "r²SCAN+rVV10 can choose the wrong magnetic order, or give one to a crystal that really has none."], "caution": "Some of these results are doubtful; see the notes after them.", "values": {"refractive_index_at_long_wavelengths": 3.48, "electronic_permittivity": 12.1, "refractive_index_at_589_nm": 3.49, "refractive_index_at_589_nm_by_polarisation": {"at 35° from a": 3.14, "along b": 3.4, "at 48° from c": 3.91}, "birefringence_at_long_wavelengths": 0.234, "birefringence_at_589_nm": 0.77, "abbe_number": null, "onset_of_direct_absorption_at_1_per_μm_eV": 0.9, "onset_above_band_gap_eV": 0.43, "onset_of_direct_absorption_at_10_per_μm_eV": 1.45, "direct_absorption_at_589_nm_per_μm": 30, "efficiency_of_an_ideal_solar_cell_0.5_μm_thick_by_direct_absorption_percent": 9.8}, "structure": {"cell": {"a": 8.118, "b": 4.096, "c": 9.228, "beta": 102.27}, "sites": [["Ca", "2e", 0.1818, 0.25, 0.2639], ["Cu", "2e", 0.0669, 0.25, 0.5747], ["Cr", "2e", 0.6646, 0.25, 0.1582], ["Te", "2e", 0.1134, 0.25, 0.8689], ["Te", "2e", 0.567, 0.25, 0.8546], ["Te", "2e", 0.7389, 0.25, 0.4662]], "relaxed_in": "r²SCAN+rVV10", "starting_structure": "a calculated one from the Open Quantum Materials Database"}, "ground_state": {"method": "r²SCAN+rVV10", "program": "dft", "energy_above_hull_meV_per_atom": 75, "magnetic_order": "antiferromagnetic"}, "notes_on_the_results": {"notes": ["Spin–orbit coupling takes much of r²SCAN+rVV10's gap, so this spectrum, which lacks it, may be far from the real one.", "Every transition is moved up by 0.42 eV, which makes the least direct gap 0.73 eV, as in HSE06. The band gap in HSE06 is 0.47 eV, and without phonons nothing is absorbed between the two.", "The transition across r²SCAN+rVV10's least direct gap is forbidden or nearly so: its Kane energy 2|p|²/m is under 0.01 eV. The first transition at that point whose mean Kane energy is 1 eV or more lies 1.01 eV higher.", "Some polarisation reaches 1 per μm at 0.80 eV, and at 1.19 eV all of them do, a spread of 0.39 eV. The first polarisation lies along b and the last at 10° from c, 90° apart.", "Up to 8 eV, the mean ε₂, smoothed by 0.1 eV, has peaks of 9.6 at 2.0 eV and 10 at 4.3 eV.", "Light of 589 nm lies above the direct gap, so the index there is the real part of a complex one, which we haven't tested and which can change fast with the wavelength. The mean index doesn't rise from 656 nm to 486, where it is 3.85 and 3.35, so it has no Abbe number.", "Sunlight (AM1.5G) offers 66.8 mA/cm² above the band gap of 0.47 eV, of which a film 500 nm thick on a mirror, with no reflection at its front, absorbs 51.0 by direct transitions. With only the radiative loss of a perfect absorber with that gap, a film's efficiency would be 9.8%. That is as uncertain as the absorption near the edge.", "The shift exceeds the gap that it corrects, so the strength of the absorption near the edge is uncertain. Where that absorption is strong, the index is uncertain too, even at long wavelengths. In a magnet one shift for all transitions is crude, and those within an ion's own shell, which colour many such crystals, are missing. If p, d or f levels of Te form a band edge, spin–orbit coupling mixes them, which can brighten a weak or forbidden transition, though not one that parity forbids, and can shrink the spread between polarisations.", "The remaining notes are on the crystal's structure and ground state.", "Calculated moments can open a gap as narrow as this crystal's in one that is really a metal, as r²SCAN's do in TaSe₂, though a real gap may also be wider."]}, "run_times": {"this_property": ["HSE06 single point with band energies, 3 runs (24 atoms, 15 k-points, spin-polarised): from 55 s (bands at 7 k-points) to 73 s (bands at 8 k-points) on 32 vCPUs (AMD EPYC), summing to 3.3 min.", "PBEsol+U single point, 6 runs (24 atoms, 6 k-points, spin-polarised): 9 to 26 s each on 4 vCPUs (AMD EPYC), summing to 1.9 min.", "PBEsol+U search for the lowest filling of the orbitals (24 atoms, 6 k-points, spin-polarised, light settings): 3.6 min on 4 vCPUs (AMD EPYC).", "r²SCAN+rVV10 single point with independent-particle optics (24 atoms, 144 k-points, 331 bands, k·p interpolation between the k-points, spin-polarised): 5.4 min on 16 vCPUs (AMD EPYC).", "r²SCAN+rVV10 single point with independent-particle optics (24 atoms, 144 k-points, 1 k-point for the optics, 70 empty bands, spin-polarised): 2.7 min on 16 vCPUs (AMD EPYC).", "Together these used 4.3 vCPU-hours."]}}